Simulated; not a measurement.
{"formula": "Sc4MgCo", "space_group": "F-43m", "property": "orbital make-up of the electronic states", "method": {"name": "r²SCAN, with Löwdin's projections of the states", "program": "our DFT code", "known_error": "In our tests on 61 crystals, our DFT code and VASP agreed within 0.05 eV on a centre and 1 point on a share nine times in ten, but another choice of orbitals often changes a share by 10 to 60% of itself, and typically moves a centre by 0.1 eV, or by 0.3 for an early metal's d and 0.7 for a metal's p."}, "notes": ["Our DFT code projects the states on free atoms' orbitals, made orthogonal by Löwdin's method, and our own script averages over energy, so counts and shares are approximate.", "A shell's centre is the mean energy of the middle 80% of its filled states, over all its element's atoms, and its marks are the means around their 10% and 90% points. Its count includes its share of the bonds, so a formally empty shell has one too.", "Energies are from the Fermi level, and states are counted down to −12 eV, or −17 for Sc 3d. A shell may have gaps between its marks, so its centre is a mean and needn't be a level. Weight in a distant band can pull a mark far out, and the centre too.", "Densities of states are of both spins, and are converged to about 5%, except beside narrow peaks and in dips. Those at the Fermi level are averaged over about 0.1 eV, so beside a steep edge they take in its tail.", "The rest of the states lies in shells that aren't named, such as most elements' outer s, or in no orbital, as between the atoms. Most metals' empty p shells aren't projected on, so their neighbours' counts and shares take in part of that weight.", "The d shell of Sc is wide enough to take in part of the neighbours' states, so its weight in the filled states and at the Fermi level can be too high.", "The remaining notes are on the crystal's structure and ground state.", "r²SCAN puts the magnetic metals Cr, Fe and Co too low in energy beside many of their compounds, so one that has been made can seem unstable, most of all where that element is among its competing phases."], "caution": "The crystal's structure or ground state is in some doubt; see the notes after the results.", "structure": {"cell": {"a": 12.693}, "sites": [["Sc", "16e", 0.0935, 0.0935, 0.0935], ["Sc", "24f", 0.3116, 0, 0], ["Sc", "24g", 0.5639, 0.25, 0.25], ["Mg", "16e", 0.3309, 0.3309, 0.3309], ["Co", "16e", 0.8898, 0.8898, 0.8898]], "relaxed_in": "r²SCAN", "starting_structure": "a calculated one from the Alexandria database"}, "values": {"filled_shells": {"Sc 3d": {"electrons_per_atom": 1.9, "centre_eV": -1.16, "lower_mark_eV": -2.6, "upper_mark_eV": -0.1}, "Co 3d": {"electrons_per_atom": 8.0, "centre_eV": -1.66, "lower_mark_eV": -2.2, "upper_mark_eV": -0.9}}, "states_at_the_fermi_level_per_eV_per_atom": 1.09, "mean_states_per_eV_per_atom_in_ranges_from_the_fermi_level": {"−1.5 to 0 eV": 1.03, "−0.3 to 0 eV": 1.38, "0 to 0.3 eV": 1.06, "0 to 1.5 eV": 1.12}, "shares_at_the_fermi_level_percent": {"Sc 3d": 71, "Co 3d": 7, "the rest": 22}, "states_at_the_fermi_level_per_eV_per_atom_of_its_element": {"Sc 3d": 1.16, "Co 3d": 0.46}}, "ground_state": {"method": "r²SCAN", "program": "our DFT code", "energy_above_hull_meV_per_atom": 78, "magnetic_order": "ferrimagnetic", "kind_of_order_is_decided_in_this_method": false}, "notes_on_the_results": {"notes": ["Within 1.5 eV of the Fermi level the density of states, per eV and atom and averaged over about 0.1 eV, is highest (1.72) at the upper end of that range. Within 1.5 eV of the Fermi level it is lowest (0.49) at −0.90 eV.", "The remaining notes are on the crystal's structure and ground state.", "The magnetic order is undecided, since the lowest states are too close to rank with confidence. DFT often gives a metal weak moments that the real one lacks, so this one's may not be real."]}, "run_times": {"this_property": ["Our DFT code, r²SCAN single point with density of states (24 atoms, 5×5×5 k-mesh, 9×9×9 k-mesh for the density of states, spin-polarised): 4.9 min on 16 vCPUs (Intel Xeon)."]}}